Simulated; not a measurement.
{"series": "Dopants on 2.78% of the In sites of InN (8.9×10²⁰ cm⁻³)", "what_changes": "the dopant", "about": "These values are gathered from the members' own records, and the series may have further members that aren't given here. A pair of members is compared in the methods that have both. The methods disagree on it if two put it in opposite orders, each by more than any stated margin, and it's otherwise too close to tell if one is within that margin. Signs are counted likewise. A percentage is null where the mean size is within the margin. Agreement between methods doesn't show that they're right.", "quantities": [{"quantity": "free electrons for each dopant, with holes negative", "methods_and_checks": ["Plane-wave PAW calculations in VASP 6.6.1 (our patched build) of ordered supercells with the undoped lattice, on r²SCAN's structures (with rVV10 in a layered host), with no spin–orbit coupling. Our own script unfolds their bands onto the host's."], "members": [{"member": "B", "note": "It lowers its site's symmetry to the point group m. Another site or form lies close, and the other methods might prefer it. In HSE06, r²SCAN and LAK a band edge isn't well defined. In TASK other states lie between the host's edges, so the cell's own gap is narrower.", "HSE06": 0.0, "r²SCAN": 0.0, "TASK": 0.0, "LAK": 0.0}, {"member": "C", "note": "It lowers its site's symmetry to the point group m. In r²SCAN and TASK a band edge isn't well defined.", "HSE06": 1.0, "r²SCAN": 1.0, "TASK": 1.0, "LAK": 1.0}, {"member": "Si", "note": "In r²SCAN a band edge isn't well defined.", "HSE06": 1.0, "r²SCAN": 1.0, "TASK": 1.0, "LAK": 1.0}, {"member": "Ge", "note": "In r²SCAN a band edge isn't well defined.", "HSE06": 1.0, "r²SCAN": 1.0, "TASK": 1.0, "LAK": 1.0}, {"member": "Sn", "note": "In r²SCAN a band edge isn't well defined.", "HSE06": 1.0, "r²SCAN": 1.0, "TASK": 1.0, "LAK": 1.0}], "agreement": {"margin": 0.15, "all methods": {"on_each_member's_sign": {"agree": 4, "disagree": 0, "too_close_to_tell": 1}, "on_each_pair's_order": {"agree": 4, "disagree": 0, "too_close_to_tell": 6}}, "r²SCAN against HSE06": {"on_each_member's_sign": {"agree": 4, "disagree": 0, "too_close_to_tell": 1}, "on_each_pair's_order": {"agree": 4, "disagree": 0, "too_close_to_tell": 6}, "mean_difference": 0.0, "mean_absolute_difference_as_percent_of_the_mean_size": 0.0, "mean_absolute_difference_in_changes_between_members_as_percent_of_their_mean_size": 0.0}, "TASK against HSE06": {"on_each_member's_sign": {"agree": 4, "disagree": 0, "too_close_to_tell": 1}, "on_each_pair's_order": {"agree": 4, "disagree": 0, "too_close_to_tell": 6}, "mean_difference": 0.0, "mean_absolute_difference_as_percent_of_the_mean_size": 0.0, "mean_absolute_difference_in_changes_between_members_as_percent_of_their_mean_size": 0.0}, "LAK against HSE06": {"on_each_member's_sign": {"agree": 4, "disagree": 0, "too_close_to_tell": 1}, "on_each_pair's_order": {"agree": 4, "disagree": 0, "too_close_to_tell": 6}, "mean_difference": 0.0, "mean_absolute_difference_as_percent_of_the_mean_size": 0.0, "mean_absolute_difference_in_changes_between_members_as_percent_of_their_mean_size": 0.0}}}, {"quantity": "the change in the gap between the host's band edges, at the undoped lattice, in eV", "methods_and_checks": ["Plane-wave PAW calculations in VASP 6.6.1 (our patched build) of ordered supercells with the undoped lattice, on r²SCAN's structures (with rVV10 in a layered host), with no spin–orbit coupling. Our own script unfolds their bands onto the host's. None of these functionals has the carriers' dynamical screening, which narrows a real doped crystal's gap, and only the hybrid has part of their exchange. The gap's narrowing by carriers missed our check: for Si in β-Ga₂O₃ and Zn in GaAs, HSE06 gave only about 12% of that inferred from measurements, and the meta-GGAs about 5%. For 11 isovalent dopants in tetrahedral hosts and In₂O₃, HSE06's change of gap, with the lattice free, always had the measured sign, and a median error of 0.02 eV, or 18% (15 to 34% in the meta-GGAs). It missed our check on the differences between one host's dopants. The array's shape matters. For 147 dopants in two shapes of cell, scaled to one concentration, r²SCAN's change of gap differed by a median of 0.012 eV (28% of it), and for one in ten by over 0.04 eV, or more than its own size. The edges are the host's own, at Γ and at Γ, and each is the mean of any states that the dopant splits, at one k-point of the cell. Its own states, a split-off one or another valley may lie further into the gap."], "members": [{"member": "B", "note": "It lowers its site's symmetry to the point group m. Another site or form lies close, and the other methods might prefer it. In HSE06, r²SCAN and LAK a band edge isn't well defined. In TASK other states lie between the host's edges, so the cell's own gap is narrower.", "TASK": 0.043}, {"member": "C", "note": "It lowers its site's symmetry to the point group m. In r²SCAN and TASK a band edge isn't well defined.", "HSE06": -0.059, "LAK": -0.108}, {"member": "Si", "note": "In r²SCAN a band edge isn't well defined.", "HSE06": -0.079, "TASK": -0.037, "LAK": -0.029}, {"member": "Ge", "note": "In r²SCAN a band edge isn't well defined.", "HSE06": -0.11, "TASK": -0.071, "LAK": -0.054}, {"member": "Sn", "note": "In r²SCAN a band edge isn't well defined.", "HSE06": -0.11, "TASK": -0.073, "LAK": -0.046}], "agreement": {"margin": 0.01, "all methods": {"on_each_member's_sign": {"agree": 4, "disagree": 0}, "on_each_pair's_order": {"agree": 2, "disagree": 3, "too_close_to_tell": 1}}, "HSE06 against TASK": {"on_each_member's_sign": {"agree": 3, "disagree": 0}, "on_each_pair's_order": {"agree": 2, "disagree": 0, "too_close_to_tell": 1}, "mean_difference": -0.0393, "mean_absolute_difference_as_percent_of_the_mean_size": 65.2, "mean_absolute_difference_in_changes_between_members_as_percent_of_their_mean_size": 13.9}, "LAK against TASK": {"on_each_member's_sign": {"agree": 3, "disagree": 0}, "on_each_pair's_order": {"agree": 2, "disagree": 0, "too_close_to_tell": 1}, "mean_difference": 0.0173, "mean_absolute_difference_as_percent_of_the_mean_size": 28.7, "mean_absolute_difference_in_changes_between_members_as_percent_of_their_mean_size": 52.8}}}, {"quantity": "the lattice's mean linear strain over the dopants' density, in Å³", "methods_and_checks": ["r²SCAN in VASP 6.6.1 (our patched build): the stress of an ordered supercell, relaxed at the undoped lattice, over the host's stiffness. Against measured lattices, for 17 dopants in Si, Ge, diamond, GaAs, GaSb and two oxides, the median error in the strain over the dopants' density was 0.25 Å³, or 9%, with every sign right, which passed our check. In those oxides, Nb's in SrTiO₃ was 1% too large, and Sn's in In₂O₃ 37% too small. It has no layered host."], "members": [{"member": "B", "note": "It lowers its site's symmetry to the point group m. Another site or form lies close, and the other methods might prefer it. In HSE06, r²SCAN and LAK a band edge isn't well defined. In TASK other states lie between the host's edges, so the cell's own gap is narrower.", "r²SCAN": -5.87}, {"member": "C", "note": "It lowers its site's symmetry to the point group m. In r²SCAN and TASK a band edge isn't well defined.", "r²SCAN": -3.86}, {"member": "Si", "note": "In r²SCAN a band edge isn't well defined.", "r²SCAN": -4.46}, {"member": "Ge", "note": "In r²SCAN a band edge isn't well defined.", "r²SCAN": -2.52}, {"member": "Sn", "note": "In r²SCAN a band edge isn't well defined.", "r²SCAN": 0.62}]}, {"quantity": "the scattering potential for electrons, in eV Å³", "methods_and_checks": ["Plane-wave PAW calculations in VASP 6.6.1 (our patched build) of ordered supercells with the undoped lattice, on r²SCAN's structures (with rVV10 in a layered host), with no spin–orbit coupling. Our own script unfolds their bands onto the host's. The array folds host states near the conduction edge onto each other, and the dopant's self-consistent potential mixes them. The scattering potential is the root-mean-square matrix element between those that first become nearly level, about 1.44 eV from the edge and 0.55 Å⁻¹ apart, times the cell's volume. Where a second band is nearly level at the same wavevector, the mean includes the element with it too, which may be zero by symmetry. In the Born approximation the rate of scattering between them goes as its square. It isn't a mobility, and says nothing of scattering between other states. It's left out where the dopant mixes them strongly with further levels. It hasn't been checked against measurements."], "members": [{"member": "B", "note": "It lowers its site's symmetry to the point group m. Another site or form lies close, and the other methods might prefer it. In HSE06, r²SCAN and LAK a band edge isn't well defined. In TASK other states lie between the host's edges, so the cell's own gap is narrower.", "HSE06": 43.0, "TASK": 37.0}, {"member": "C", "note": "It lowers its site's symmetry to the point group m. In r²SCAN and TASK a band edge isn't well defined.", "HSE06": 52.0, "LAK": 42.0}, {"member": "Si", "note": "In r²SCAN a band edge isn't well defined.", "HSE06": 25.0, "TASK": 20.0, "LAK": 24.0}, {"member": "Ge", "note": "In r²SCAN a band edge isn't well defined.", "HSE06": 39.0, "TASK": 40.0, "LAK": 38.0}, {"member": "Sn", "note": "In r²SCAN a band edge isn't well defined.", "HSE06": 43.0, "TASK": 48.0, "LAK": 37.0}], "agreement": {"margin": 10.0, "all methods": {"on_each_member's_sign": {"agree": 5, "disagree": 0}, "on_each_pair's_order": {"agree": 4, "disagree": 0, "too_close_to_tell": 5}}, "TASK against HSE06": {"on_each_member's_sign": {"agree": 4, "disagree": 0}, "on_each_pair's_order": {"agree": 3, "disagree": 0, "too_close_to_tell": 3}, "mean_difference": -1.25, "mean_absolute_difference_as_percent_of_the_mean_size": 11.3, "mean_absolute_difference_in_changes_between_members_as_percent_of_their_mean_size": null}, "LAK against HSE06": {"on_each_member's_sign": {"agree": 4, "disagree": 0}, "on_each_pair's_order": {"agree": 3, "disagree": 0, "too_close_to_tell": 3}, "mean_difference": -4.5, "mean_absolute_difference_as_percent_of_the_mean_size": 11.3, "mean_absolute_difference_in_changes_between_members_as_percent_of_their_mean_size": 37.6}}}, {"quantity": "the Fermi level's depth into the conduction band, in eV", "methods_and_checks": ["Plane-wave PAW calculations in VASP 6.6.1 (our patched build) of ordered supercells with the undoped lattice, on r²SCAN's structures (with rVV10 in a layered host), with no spin–orbit coupling. Our own script unfolds their bands onto the host's. The rise of the absorption edge, or of the Fermi level over the valence edge, missed our check: for 10 donors in oxides and GaN, HSE06's was always above the measured one, by a median of 0.24 eV, or 82%, and the meta-GGAs' by 0.23 to 0.29 eV. It had the right order in 39 of the 41 pairs of one lab's samples that differ by over 0.05 eV. Between two shapes of cell, for 120 donors and acceptors in r²SCAN, the dopant's effect on the Fermi level differed by a median of 0.006 eV (2% of its depth), and for one in ten by over 0.04 eV (9%). Its effect on the mass differed by under 4% of the mass for nine in ten."], "members": [{"member": "C", "note": "It lowers its site's symmetry to the point group m. In r²SCAN and TASK a band edge isn't well defined.", "HSE06": 1.414, "LAK": 1.434}, {"member": "Si", "note": "In r²SCAN a band edge isn't well defined.", "HSE06": 1.564, "TASK": 1.51, "LAK": 1.496}, {"member": "Ge", "note": "In r²SCAN a band edge isn't well defined.", "HSE06": 1.593, "TASK": 1.541, "LAK": 1.523}, {"member": "Sn", "note": "In r²SCAN a band edge isn't well defined.", "HSE06": 1.593, "TASK": 1.54, "LAK": 1.521}], "agreement": {"margin": 0.03, "all methods": {"on_each_member's_sign": {"agree": 4, "disagree": 0}, "on_each_pair's_order": {"agree": 3, "disagree": 0, "too_close_to_tell": 3}}, "LAK against HSE06": {"on_each_member's_sign": {"agree": 4, "disagree": 0}, "on_each_pair's_order": {"agree": 3, "disagree": 0, "too_close_to_tell": 3}, "mean_difference": -0.0475, "mean_absolute_difference_as_percent_of_the_mean_size": 3.7, "mean_absolute_difference_in_changes_between_members_as_percent_of_their_mean_size": 49.1}, "TASK against HSE06": {"on_each_member's_sign": {"agree": 3, "disagree": 0}, "on_each_pair's_order": {"agree": 0, "disagree": 0, "too_close_to_tell": 3}, "mean_difference": -0.053, "mean_absolute_difference_as_percent_of_the_mean_size": 3.3, "mean_absolute_difference_in_changes_between_members_as_percent_of_their_mean_size": null}}}, {"quantity": "the electrons' optical mass, in free electron masses", "methods_and_checks": ["Plane-wave PAW calculations in VASP 6.6.1 (our patched build) of ordered supercells with the undoped lattice, on r²SCAN's structures (with rVV10 in a layered host), with no spin–orbit coupling. Our own script unfolds their bands onto the host's. The masses missed our check against measured plasma energies: for 10 pairs of host and dopant, HSE06's median error was 32%, and the meta-GGAs' 19 to 34%. In HSE06, Mo in In₂O₃ got no mass, and counts as a miss. P in Ge was within 1%, Sn in In₂O₃ about 10% too light, C in GaAs 45% too heavy, and Nb in SrTiO₃ 65% too light. Two labs' masses for Al in ZnO themselves differ by a factor of 1.8. Between two shapes of cell, for 120 donors and acceptors in r²SCAN, the dopant's effect on the Fermi level differed by a median of 0.006 eV (2% of its depth), and for one in ten by over 0.04 eV (9%). Its effect on the mass differed by under 4% of the mass for nine in ten."], "members": [{"member": "C", "note": "It lowers its site's symmetry to the point group m. In r²SCAN and TASK a band edge isn't well defined.", "HSE06": 0.427, "r²SCAN": 0.487, "TASK": 0.447, "LAK": 0.472}, {"member": "Si", "note": "In r²SCAN a band edge isn't well defined.", "HSE06": 0.384, "r²SCAN": 0.431, "TASK": 0.395, "LAK": 0.418}, {"member": "Ge", "note": "In r²SCAN a band edge isn't well defined.", "HSE06": 0.379, "r²SCAN": 0.426, "TASK": 0.39, "LAK": 0.413}, {"member": "Sn", "note": "In r²SCAN a band edge isn't well defined.", "HSE06": 0.38, "r²SCAN": 0.427, "TASK": 0.391, "LAK": 0.413}], "agreement": {"margin": 0.03, "all methods": {"on_each_member's_sign": {"agree": 4, "disagree": 0}, "on_each_pair's_order": {"agree": 3, "disagree": 0, "too_close_to_tell": 3}}, "r²SCAN against HSE06": {"on_each_member's_sign": {"agree": 4, "disagree": 0}, "on_each_pair's_order": {"agree": 3, "disagree": 0, "too_close_to_tell": 3}, "mean_difference": 0.0502, "mean_absolute_difference_as_percent_of_the_mean_size": 12.8, "mean_absolute_difference_in_changes_between_members_as_percent_of_their_mean_size": null}, "TASK against HSE06": {"on_each_member's_sign": {"agree": 4, "disagree": 0}, "on_each_pair's_order": {"agree": 3, "disagree": 0, "too_close_to_tell": 3}, "mean_difference": 0.0133, "mean_absolute_difference_as_percent_of_the_mean_size": 3.4, "mean_absolute_difference_in_changes_between_members_as_percent_of_their_mean_size": null}, "LAK against HSE06": {"on_each_member's_sign": {"agree": 4, "disagree": 0}, "on_each_pair's_order": {"agree": 3, "disagree": 0, "too_close_to_tell": 3}, "mean_difference": 0.0365, "mean_absolute_difference_as_percent_of_the_mean_size": 9.3, "mean_absolute_difference_in_changes_between_members_as_percent_of_their_mean_size": null}}}, {"quantity": "the electrons' optical mass over that of the undoped host's rigid bands with as many, less one, in %", "methods_and_checks": ["Plane-wave PAW calculations in VASP 6.6.1 (our patched build) of ordered supercells with the undoped lattice, on r²SCAN's structures (with rVV10 in a layered host), with no spin–orbit coupling. Our own script unfolds their bands onto the host's. Between two shapes of cell, for 120 donors and acceptors in r²SCAN, the dopant's effect on the Fermi level differed by a median of 0.006 eV (2% of its depth), and for one in ten by over 0.04 eV (9%). Its effect on the mass differed by under 4% of the mass for nine in ten."], "members": [{"member": "C", "note": "It lowers its site's symmetry to the point group m. In r²SCAN and TASK a band edge isn't well defined.", "HSE06": 11.0, "r²SCAN": 14.0, "TASK": 15.0, "LAK": 14.0}, {"member": "Si", "note": "In r²SCAN a band edge isn't well defined.", "HSE06": 0.0, "r²SCAN": 1.0, "TASK": 1.0, "LAK": 1.0}, {"member": "Ge", "note": "In r²SCAN a band edge isn't well defined.", "HSE06": -1.0, "r²SCAN": 0.0, "TASK": 0.0, "LAK": 0.0}, {"member": "Sn", "note": "In r²SCAN a band edge isn't well defined.", "HSE06": -1.0, "r²SCAN": 0.0, "TASK": 0.0, "LAK": 0.0}], "agreement": {"margin": 8.0, "all methods": {"on_each_member's_sign": {"agree": 1, "disagree": 0, "too_close_to_tell": 3}, "on_each_pair's_order": {"agree": 3, "disagree": 0, "too_close_to_tell": 3}}, "r²SCAN against HSE06": {"on_each_member's_sign": {"agree": 1, "disagree": 0, "too_close_to_tell": 3}, "on_each_pair's_order": {"agree": 3, "disagree": 0, "too_close_to_tell": 3}, "mean_difference": 1.5, "mean_absolute_difference_as_percent_of_the_mean_size": null, "mean_absolute_difference_in_changes_between_members_as_percent_of_their_mean_size": null}, "TASK against HSE06": {"on_each_member's_sign": {"agree": 1, "disagree": 0, "too_close_to_tell": 3}, "on_each_pair's_order": {"agree": 3, "disagree": 0, "too_close_to_tell": 3}, "mean_difference": 1.75, "mean_absolute_difference_as_percent_of_the_mean_size": null, "mean_absolute_difference_in_changes_between_members_as_percent_of_their_mean_size": null}, "LAK against HSE06": {"on_each_member's_sign": {"agree": 1, "disagree": 0, "too_close_to_tell": 3}, "on_each_pair's_order": {"agree": 3, "disagree": 0, "too_close_to_tell": 3}, "mean_difference": 1.5, "mean_absolute_difference_as_percent_of_the_mean_size": null, "mean_absolute_difference_in_changes_between_members_as_percent_of_their_mean_size": null}}}, {"quantity": "the rise of the vertical absorption edge with electrons, at the undoped lattice, in eV", "methods_and_checks": ["Plane-wave PAW calculations in VASP 6.6.1 (our patched build) of ordered supercells with the undoped lattice, on r²SCAN's structures (with rVV10 in a layered host), with no spin–orbit coupling. Our own script unfolds their bands onto the host's. None of these functionals has the carriers' dynamical screening, which narrows a real doped crystal's gap, and only the hybrid has part of their exchange. The rise of the absorption edge, or of the Fermi level over the valence edge, missed our check: for 10 donors in oxides and GaN, HSE06's was always above the measured one, by a median of 0.24 eV, or 82%, and the meta-GGAs' by 0.23 to 0.29 eV. It had the right order in 39 of the 41 pairs of one lab's samples that differ by over 0.05 eV."], "members": [{"member": "C", "note": "It lowers its site's symmetry to the point group m. In r²SCAN and TASK a band edge isn't well defined.", "HSE06": 1.522, "r²SCAN": 1.571, "TASK": 1.476, "LAK": 1.478}, {"member": "Si", "note": "In r²SCAN a band edge isn't well defined.", "HSE06": 1.652, "r²SCAN": 1.697, "TASK": 1.633, "LAK": 1.619}, {"member": "Ge", "note": "In r²SCAN a band edge isn't well defined.", "HSE06": 1.651, "r²SCAN": 1.696, "TASK": 1.631, "LAK": 1.621}, {"member": "Sn", "note": "In r²SCAN a band edge isn't well defined.", "HSE06": 1.65, "r²SCAN": 1.698, "TASK": 1.628, "LAK": 1.627}], "agreement": {"margin": 0.03, "all methods": {"on_each_member's_sign": {"agree": 4, "disagree": 0}, "on_each_pair's_order": {"agree": 3, "disagree": 0, "too_close_to_tell": 3}}, "r²SCAN against HSE06": {"on_each_member's_sign": {"agree": 4, "disagree": 0}, "on_each_pair's_order": {"agree": 3, "disagree": 0, "too_close_to_tell": 3}, "mean_difference": 0.0468, "mean_absolute_difference_as_percent_of_the_mean_size": 2.9, "mean_absolute_difference_in_changes_between_members_as_percent_of_their_mean_size": 3.8}, "TASK against HSE06": {"on_each_member's_sign": {"agree": 4, "disagree": 0}, "on_each_pair's_order": {"agree": 3, "disagree": 0, "too_close_to_tell": 3}, "mean_difference": -0.0267, "mean_absolute_difference_as_percent_of_the_mean_size": 1.7, "mean_absolute_difference_in_changes_between_members_as_percent_of_their_mean_size": 21.2}, "LAK against HSE06": {"on_each_member's_sign": {"agree": 4, "disagree": 0}, "on_each_pair's_order": {"agree": 3, "disagree": 0, "too_close_to_tell": 3}, "mean_difference": -0.0325, "mean_absolute_difference_as_percent_of_the_mean_size": 2.0, "mean_absolute_difference_in_changes_between_members_as_percent_of_their_mean_size": 16.9}}}]}